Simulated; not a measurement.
{"defect": "interstitial O", "place": "1.9 Å from the electrode's outer plane at interface 1", "stack": "monoclinic HfO₂(001) between Ti₃AlC(001) electrodes", "series": ["Interstitial O, in a stack of monoclinic HfO₂(001) between Ti₃AlC(001) electrodes, by its depth", "Interstitial O at the interface, for monoclinic HfO₂ between electrodes, by the electrode", "Interstitials at interface 1, in a stack of monoclinic HfO₂(001) between Ti₃AlC(001) electrodes, by the element"], "model": "The clean cell has 276 atoms and an area of 132 Å², with sides of 11.5 and 11.6 Å. It repeats the electrode and the oxide with no vacuum, so it's a shorted capacitor with two interfaces, whose outer planes of metal are 18.8 Å apart. The electrode is 5 atomic planes of cubic antiperovskite Ti₃AlC(001), ending in its planes of Ti and Al, as a stand-in for TiAlC. It's strained by −1.7% and −3.0% in the plane, to fit the oxide, which has r²SCAN's lattice. The oxide has its exact formula, with no further oxygen for the electrode. From interface 1 to 2, its planes of 10 cations have 10, 20, 20, 20, 20, 20 and 10 O atoms before, between and after them. The learned potential PET-MAD annealed its faces from 2200 K, with springs that kept the electrode whole and the layers from mixing. r²SCAN took the lowest of 2 such stacks, tried 14 local disturbances on it (none of the last round lowered it by over 0.06 eV), and relaxed its atoms and period. It is one model, and a real interface has many structures.", "method": "Plane-wave PAW DFT, with waves that fade out about a cutoff of 510 eV and end at 561, a shifted 2×2×1 k-mesh and 0.2 eV of Gaussian smearing, extrapolated to none. The meta-GGA r²SCAN relaxed all the atoms. The screened hybrid HSE06, the meta-GGA LAK and the GGA PBEsol are single points on its structures. Each functional's last run had a search for lower electronic states, and a free spin unless a note says otherwise. A hybrid gives the oxide the widest gap of these, and is the least suited to the metal. The learned potential PET-MAD tried it in 14 voids of this region, and relaxed 29 more starts around the best. r²SCAN relaxed 5 of the resulting forms. Before r²SCAN's lowest form was chosen, another learned potential relaxed 64 distortions of the best so far, and r²SCAN relaxed 3 of the new forms that it gave. The lattice is the clean stack's. Every formation energy includes r²SCAN's step to a 4×4×1 mesh, which is −0.00 eV. The oxide's band edges are its bulk's in the same functional, lined up by the potential at its inner atoms. The cell is neutral, so any charge on the defect comes from the electrodes, whose Fermi level sets it. Every value is for this cell's 7.5 × 10¹³ defects per cm², with no correction to a lone defect. Inside the oxide that density favours smaller charges, lowers a positive defect's levels and raises a negative one's. No value has vibrations or temperature.", "known_errors": "Against 10 measured barriers for electrons, in stacks with stoichiometric interfaces, HSE06 was 1.34 eV off on average (42% of their size), mostly too low. That failed our check, as it did no better between like cases than predicting no change. Against 8 measured barriers for electrons, in stacks with oxidised interfaces, HSE06 was 0.80 eV off on average (25% of their size), mostly too low. That failed our check, as it did no better between like cases than predicting no change. A defect's shift of the barrier had the measured sign in 9 of 9 cases in HSE06, as a median over sites, though 7 of those medians were under 0.1 eV. No formation energy or size of a shift was checked. Where this model's barriers differ from a real gate's, a defect inside the oxide can take another charge there, and its energy differs by about its charge times that. In r²SCAN, doubling the cell's area (at one k-point) lowered the formation energies of charged defects inside the oxide by 0.07 to 0.21 eV in HfO₂ (four cases, averaging 3.5% of their mean size) and by 0.4 to 0.5 eV in SiO₂ (three, 23%). It moved two in amorphous Al₂O₃ by −0.1 and +0.7 eV, the second of which had rebuilt the small cell's glass, and two at an interface by up to 0.06 eV. A harder search, from other random starts, agreed within 0.02 eV in 22 of 23 sampled cases, and lowered one O vacancy in a glass by 1.4 eV (23%). Both used only PET-MAD. Further starts from another learned potential lowered 5 of 50 cases by over 0.1 eV, by a median of 0.4 eV (19%) and up to 4.8, and the method says whether this case had those. No search annealed, so a lower form can still be missed, above all in a glass.", "notes": ["The barrier's shift is this form's, and not the defect's in general. In r²SCAN another form is 0.10 eV higher, and at this cell's density shifts it by −0.03 eV instead of +0.07.", "In PBEsol the oxide's inner atoms hold a little charge at the Fermi level, in the tails of the electrode's states or in states of their own.", "With a free spin HSE06 makes a false magnet of this electrode (0.12 μB on its average atom), so its values here have no spin."], "conventions": "A formation energy exchanges atoms with O₂ molecules. Edges and peaks count from the Fermi level, and the near atoms' places from the defect, with z rising through the oxide from interface 1 to 2. The barrier runs from the Fermi level to the oxide's conduction edge. The bands' shift fades towards a far electrode because the two are shorted. The barrier's shift follows that of the bands back to the nearer interface, and a positive one raises the electrode's effective work function. A peak is one in the density of Kohn–Sham states on the oxide's atoms near the defect, between −5 and +2.8 eV, and isn't a charge transition level. An orbital of both spins that lay wholly on those atoms would count as two states.", "formation_energy_eV": {"HSE06": -5.36, "LAK": -5.55, "r²SCAN": -5.59, "PBEsol": -5.31}, "electron_barrier_of_the_clean_interface_eV": {"HSE06": 0.85, "LAK": 0.69, "r²SCAN": 0.57, "PBEsol": 0.41}, "shift_of_that_barrier_eV": {"HSE06": 0.08, "LAK": 0.08, "r²SCAN": 0.07, "PBEsol": 0.07}, "agreement_of_the_functionals": {"formation_energy": "the same sign in all, with a spread of 0.28 eV, or 5% of its mean size", "shift_of_the_barrier": "the same sign in all, with a spread of 0.01 eV, or 13% of its mean size"}, "relaxed_structure": {"r²SCAN": {"bonds_angstrom": {"O277": {"Al87": 1.86, "Hf111": 2.02, "Hf115": 2.2}}, "largest_move_of_a_host_atom_angstrom": {"within 5 Å": 0.27, "beyond": 0.12}, "near_atoms_angstrom": {"O277": [0.0, 0.0, 0.0], "Al87": [-0.4, -0.19, -1.81], "Hf111": [-0.07, 1.76, 1.0], "Hf115": [1.14, -1.53, 1.09], "O105": [2.5, -0.59, -0.07], "O121": [-0.84, -1.96, 1.56], "O135": [0.74, -0.22, 2.71], "O126": [-1.62, 1.01, 2.14], "O97": [-3.01, -0.72, -0.05], "Ti95": [2.6, -0.07, -1.91], "O101": [-0.81, 3.26, -0.02], "O100": [1.28, -3.14, -0.26], "O120": [1.59, 2.61, 1.55], "Ti81": [-0.45, 2.88, -1.91], "Hf141": [-1.24, -0.87, 3.33], "Hf107": [-2.51, -2.65, 0.7], "Hf112": [-3.5, 0.73, 1.22]}}}, "other_minima_without_the_electronic_search": {"r²SCAN": [{"eV_higher": 0.1, "bonded_to": "one Al, one Hf and one Ti"}, {"eV_higher": 0.24, "bonded_to": "two Hf, one Al and one Ti", "spin_in_the_oxide_muB": 0.1}, {"eV_higher": 0.28, "bonded_to": "two Hf, one Al and one Ti"}, {"eV_higher": 0.5, "bonded_to": "two Hf and one Ti"}, {"eV_higher": 0.7, "bonded_to": "two Hf and one Al"}, {"eV_higher": 1.31, "bonded_to": "three Ti and one Al", "spin_in_the_oxide_muB": 0.1}]}, "electrons": {"HSE06": {"oxide_edges_nearest_the_defect_in_the_clean_stack_eV": {"valence": -4.83, "conduction": 0.85}, "those_edges_as_the_layer_of_defects_shifts_them_eV": {"valence": -4.78, "conduction": 0.9}, "peaks_that_it_adds_in_that_gap": "none found", "bader_electrons_gained_by_the_electrode": -0.83, "bader_charges": {"O277": -1.55, "Al87": -0.14, "Hf111": 2.64, "Hf115": 2.76}, "their_changes_from_the_clean_stack": {"Al87": 0.82, "Hf111": 0.46, "Hf115": 0.07}, "shift_of_the_oxide's_bands_eV_by_distance_from_that_interface": {"4 Å": 0.05, "7 Å": 0.06, "10 Å": 0.04, "12 Å": 0.02, "15 Å": 0.01}}, "LAK": {"oxide_edges_nearest_the_defect_in_the_clean_stack_eV": {"valence": -4.11, "conduction": 0.69}, "those_edges_as_the_layer_of_defects_shifts_them_eV": {"valence": -4.06, "conduction": 0.74}, "peaks_that_it_adds_in_that_gap": "none found", "bader_electrons_gained_by_the_electrode": -0.87, "bader_charges": {"O277": -1.53, "Al87": -0.4, "Hf111": 2.64, "Hf115": 2.77}, "their_changes_from_the_clean_stack": {"Al87": 0.83, "Hf111": 0.45, "Hf115": 0.07}, "spin_on_the_near_atoms_muB": 0.15, "shift_of_the_oxide's_bands_eV_by_distance_from_that_interface": {"4 Å": 0.05, "7 Å": 0.06, "10 Å": 0.04, "12 Å": 0.03, "15 Å": 0.02}}, "r²SCAN": {"oxide_edges_nearest_the_defect_in_the_clean_stack_eV": {"valence": -4.02, "conduction": 0.57}, "those_edges_as_the_layer_of_defects_shifts_them_eV": {"valence": -3.97, "conduction": 0.61}, "peaks_that_it_adds_in_that_gap": "none found", "bader_electrons_gained_by_the_electrode": -0.84, "bader_charges": {"O277": -1.53, "Al87": -0.2, "Hf111": 2.59, "Hf115": 2.72}, "their_changes_from_the_clean_stack": {"Al87": 0.83, "Hf111": 0.46, "Hf115": 0.07}, "spin_on_the_near_atoms_muB": 0.13, "shift_of_the_oxide's_bands_eV_by_distance_from_that_interface": {"4 Å": 0.05, "7 Å": 0.05, "10 Å": 0.04, "12 Å": 0.03, "15 Å": 0.01}}, "PBEsol": {"oxide_edges_nearest_the_defect_in_the_clean_stack_eV": {"valence": -3.56, "conduction": 0.41}, "those_edges_as_the_layer_of_defects_shifts_them_eV": {"valence": -3.52, "conduction": 0.45}, "peaks_that_it_adds_in_that_gap": "none found", "bader_electrons_gained_by_the_electrode": -0.81, "bader_charges": {"O277": -1.49, "Al87": -0.01, "Hf111": 2.47, "Hf115": 2.6}, "their_changes_from_the_clean_stack": {"Al87": 0.8, "Hf111": 0.42, "Hf115": 0.08}, "spin_on_the_near_atoms_muB": 0.0, "shift_of_the_oxide's_bands_eV_by_distance_from_that_interface": {"4 Å": 0.04, "7 Å": 0.05, "10 Å": 0.03, "12 Å": 0.02, "15 Å": 0.0}}}, "run_times": ["survey of an interstitial's places with the learned potential PET-MAD (277 atoms): 151 s on 16 vCPUs (AMD EPYC).", "search of the defect's forms with the learned potential PET-MAD (277 atoms): 478 s on 16 vCPUs (AMD EPYC).", "relaxation with r²SCAN (276 atoms): 187 s on 16 vCPUs (AMD EPYC).", "single point with r²SCAN, 3 runs (276 to 277 atoms): 1,720 to 3,830 s each on 32 vCPUs (AMD EPYC).", "relaxation with r²SCAN, 9 runs (276 to 277 atoms): 1,048 to 2,507 s each on 32 vCPUs (AMD EPYC).", "relaxations with a learned potential, and not DFT (277 atoms): 12 s on one shared H100.", "single point with r²SCAN, 2 runs (276 to 277 atoms): 98 to 109 s each on one H200.", "single point with HSE06, 3 runs (276 to 277 atoms): 100 to 821 s each on one H200.", "single point with LAK, 2 runs (276 to 277 atoms): 1,757 to 1,852 s each on 32 vCPUs (AMD EPYC).", "single point with PBEsol, 2 runs (276 to 277 atoms): 1,761 to 2,649 s each on 32 vCPUs (AMD EPYC, Intel Xeon)."]}